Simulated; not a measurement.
{"formula": "Ir2TiSi", "space_group": "Cmcm", "property": "magnetic moments under pressure", "method": {"name": "r²SCAN, from cells of slightly less and more volume with the shape and atoms relaxed, at 0 K", "program": "dft", "known_error": "In our tests of r²SCAN on three strongly magnetic metals, the net moment's fall with pressure was within 12% of the measured one in two of them, but three times too small in YFe₂, and in 29 crystals whose d ln m/d ln V was 1 or more, another meta-GGA found no magnetic order in half, and typically differed by a factor of two in the rest."}, "notes": ["The values leave out spin–orbit coupling."], "caution": "The crystal's structure or ground state is in some doubt; see the notes after the results.", "structure": {"cell": {"a": 2.935, "b": 10.921, "c": 7.072}, "sites": [["Ir", "8f", 0, 0.129, 0.042], ["Ti", "4c", 0, 0.4737, 0.25], ["Si", "4c", 0, 0.7498, 0.25]], "relaxed_in": "r²SCAN", "starting_structure": "a calculated one from the Alexandria database"}, "values": {"log_moment_slope_with_log_volume": -2.91, "hydrostatic_bulk_modulus_GPa": 243}, "ground_state": {"method": "r²SCAN", "program": "dft", "energy_above_hull_meV_per_atom": 65, "magnetic_order": "antiferromagnetic", "kind_of_order_is_decided_in_this_method": false}, "notes_on_the_results": {"notes": ["With 2% less and more volume (steps of 0.02 in ln V), and the shape and atoms relaxed, in the same magnetic order, the pressure changes by +5.10 and −4.62 GPa, which is a bulk modulus of 243 GPa. Each 1% of volume changes a by 0.45%, b by 0.39% and c by 0.17%.", "The integral of the spin density's size, which is 0.08 μB per atom, changes by +5.29% when squeezed and by −6.34% when stretched, so d ln m/d ln V is −2.91.", "The remaining notes are on the crystal's structure and ground state.", "The magnetic order is undecided, since the lowest states are too close to rank with confidence. DFT often gives a metal weak moments that the real one lacks, so this one's may not be real."]}, "run_times": {"this_property": ["r²SCAN relaxation in a fixed cell, 8 runs (16 atoms, 360 k-points, spin-polarised): from 38 s (3 steps) to 1.9 min (4 steps) on 16 vCPUs, summing to 8.2 min."]}}